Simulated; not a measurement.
{"formula": "LaFe4Ge6", "space_group": "I-42m", "property": "electric field gradients and quadrupole couplings", "method": {"name": "r²SCAN", "program": "dft", "known_error": "In our tests on 74 crystals, none a known magnet or with a U, 83 quadrupole couplings lay typically 10% from the measured ones, but small ones can be far off, and in four salts with nearly degenerate d orbitals Fe's Mössbauer splittings were mostly 1.6 to 3 times too large."}, "notes": ["The gradients are for atoms at rest. Vzz is the tensor's principal value of largest size. A coupling is the size of eQVzz/h, for the isotope's tabulated quadrupole moment Q (Stone, IAEA, INDC(NDS)-0833, 2021). A site's number counts its element's sites in the structure's order.", "The remaining notes are on the crystal's structure and ground state.", "r²SCAN puts the magnetic metals Cr, Fe and Co too low in energy beside many of their compounds, so one that has been made can seem unstable, most of all where that element is among its competing phases.", "r²SCAN can give a metal moments that are too large, or that the real one lacks, and can choose the wrong order."], "caution": "Some of these results are doubtful; see the notes after them.", "values": {"sites": {"La": {"Vzz_1e21_V_per_m2": 11.7, "asymmetry": 0.16, "Vzz_axis": "along c", "isotope": "139La", "quadrupole_coupling_size_MHz": 58.2, "highest_NQR_line_MHz": 12.4}, "Fe": {"Vzz_1e21_V_per_m2": -4.54, "asymmetry": 0.57}, "Ge1": {"Vzz_1e21_V_per_m2": 10.6, "asymmetry": 0.19, "isotope": "73Ge", "quadrupole_coupling_size_MHz": 50.0, "highest_NQR_line_MHz": 8.32}, "Ge2": {"Vzz_1e21_V_per_m2": -17.4, "asymmetry": 0.23, "isotope": "73Ge", "quadrupole_coupling_size_MHz": 82.6, "highest_NQR_line_MHz": 13.7}}}, "structure": {"cell": {"a": 6.37, "c": 8.716}, "sites": [["La", "2a", 0, 0, 0], ["Fe", "8i", 0.1554, 0.1554, 0.4108], ["Ge", "4c", 0, 0.5, 0], ["Ge", "8i", 0.1898, 0.1898, 0.6982]], "relaxed_in": "r²SCAN", "starting_structure": "a guess, made by putting other elements into a known structure and scaling its cell"}, "ground_state": {"method": "r²SCAN", "program": "dft", "energy_above_hull_meV_per_atom": 120, "magnetic_order": "antiferromagnetic"}, "notes_on_the_results": {"notes": ["At Fe, Ge1 and Ge2, a coarser mesh of k-points may change the gradient by up to a quarter, or by 0.04 × 10²¹ V/m² where it is small.", "The gradients are those of the magnetic state, whose order, uneven filling of the orbitals or slight distortion can give a site a gradient or an asymmetry that the structure's symmetry forbids. Where it makes a site's atoms differ, the largest is given. Vzz runs from −4.54 to −3.80 at Fe and from −17.4 to −15.6 at Ge2. An NQR line leaves out the hyperfine field of that order, which would split it.", "The remaining notes are on the crystal's structure and ground state.", "In its magnetic order, a distortion shifts atoms by up to 0.03 Å, which is averaged out in the structure that is given."]}, "run_times": {"this_property": ["r²SCAN single point with electric field gradients, 2 runs (22 atoms, spin-polarised): 90 s (256 k-points) and 2.4 min (500 k-points) on 16 vCPUs (AMD EPYC)."]}}